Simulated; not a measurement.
{"formula": "YIrGa3", "space_group": "P2_1/m", "property": "Mössbauer parameters", "of": {"nucleus": "193Ir"}, "method": {"name": "r²SCAN", "program": "dft", "known_error": "These runs use's own PAW data, which differ from the ground state's."}, "notes": ["Spin–orbit coupling is left out, which can move the gradients at and beside Ir. In our tests it moved some heavy elements' by next to nothing, and Bi's in Bi₂Se₃ by over half.", "Where the asymmetry is near 1, the signs and Vzz's axis say little."], "caution": "The crystal's structure or ground state is in some doubt; see the notes after the results.", "values": {"sites": {"Ir": {"isomer_shift_mm_per_s": 0.41, "quadrupole_splitting_mm_per_s": 2.54, "Vzz_1e21_V_per_m2": 14.8, "asymmetry": 0.85, "Vzz_axis": "along a"}}}, "structure": {"cell": {"a": 6.636, "b": 4.19, "c": 6.824, "beta": 104.8}, "sites": [["Y", "2e", 0.1763, 0.25, 0.2106], ["Ir", "2e", 0.7384, 0.25, 0.4421], ["Ga", "2e", 0.0964, 0.25, 0.6855], ["Ga", "2e", 0.4863, 0.25, 0.6586], ["Ga", "2e", 0.6621, 0.25, 0.066]], "relaxed_in": "r²SCAN", "starting_structure": "a calculated one from the Alexandria database"}, "ground_state": {"method": "r²SCAN", "program": "dft", "energy_above_hull_meV_per_atom": 116, "magnetic_order": "none"}, "notes_on_the_results": {"notes": ["The parameters are for atoms at rest. Velocities are for the γ ray of 73 keV. The splitting has the sign of eQVzz, for the ground level's tabulated quadrupole moment Q of +751 mb (Stone, IAEA, INDC(NDS)-0833, 2021).", "By Löwdin's projections in the DFT code, Ir's d orbitals hold 8.13 electrons, and dxy + dx²−y² − (dxz + dyz)/2 − dz² is 0.00, with z along the axis of Vzz. These counts move charge from anions to cations, so they compare only between sites with like neighbours, and to about 0.03 electron. A positive imbalance makes Vzz more positive, but uneven p orbitals, which aren't counted, often outweigh it.", "The isomer shift is against Ir metal, from the density at the nucleus by a straight line that is fitted to the measured shifts of 7 sites. So few sites make the known error itself unsure, and five of them are complex ions, which we calculated in salts of our own choice.", "The remaining notes are on the crystal's structure and ground state.", "Another structure of this formula, one from Alexandria in space group Pm-3m, lies 73 meV per atom below the crystal."]}, "run_times": {"this_property": ["r²SCAN single point with electric field gradients (10 atoms, 2,112 k-points): 47 s on 16 vCPUs (Intel Xeon).", "r²SCAN single point with electric field gradients on a coarser k-mesh as a check (10 atoms, 1,024 k-points): 2.2 min on 4 vCPUs (Intel Xeon).", "r²SCAN single point (10 atoms, 480 k-points): 30 s on 16 vCPUs (Intel Xeon).", "Together these used 29 vCPU-minutes."]}}